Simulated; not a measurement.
{"formula": "TlZnPdF6", "space_group": "Imma", "property": "effective masses", "method": {"name": "r²SCAN without spin–orbit coupling or phonons, as the bare bands' conductivity masses, averaged over each edge's carriers at 300 K", "program": "The DFT code and BoltzTraP2 26.3.1"}, "notes": ["A carrier's mass is the harmonic mean over directions.", "The distance to the next band is the least at one k-point, among the states within 0.1 eV of the edge.", "Spin–orbit coupling on its heavy atoms can change the masses markedly.", "The moments are held in their order, which a real crystal may have lost at 300 K. Another order, even of nearly the same energy, can halve or double a heavy mass.", "Values are capped at 50 mₑ. A heavier mass is only rough, and the interpolation's noise can make it far too light.", "Coordinates of k are in the reciprocal axes of the conventional cell.", "The remaining notes are on the crystal's structure and ground state.", "r²SCAN can choose the wrong magnetic order, or give one to a crystal that really has none."], "caution": "Some of these results are doubtful; see the notes after them.", "structure": {"cell": {"a": 7.154, "b": 7.859, "c": 10.248}, "sites": [["Tl", "4e", 0, 0.25, 0.5939], ["Zn", "4c", 0.25, 0.25, 0.25], ["Pd", "4a", 0, 0, 0], ["F", "4e", 0, 0.25, 0.3245], ["F", "4e", 0, 0.25, 0.9157], ["F", "16j", 0.2022, 0.0587, 0.1207]], "relaxed_in": "r²SCAN", "starting_structure": "a calculated one from the Alexandria database"}, "values": {"electron_mass_mₑ": 8.0, "electron_masses_by_direction_mₑ": {"along a": 5.4, "along c": 7.8, "along b": 16}, "electron_density_of_states_mass_mₑ": 11, "effective_density_of_conduction_states_at_300_K_per_cm3": 9.4e+20, "conduction_bottom_at": "near k = (0.34, 0.5, 0.5)", "distance_to_the_next_conduction_band_of_its_spin_eV": 0.39, "hole_mass_mₑ": 3.0, "hole_masses_by_direction_mₑ": {"along b": 1.0, "along a": 23, "along c": "over 50"}, "hole_density_of_states_mass_mₑ": 8.4, "effective_density_of_valence_states_at_300_K_per_cm3": 6.1e+20, "valence_top_at": "near k = (0.46, 0.5, 0.5)", "distance_to_the_next_valence_band_of_its_spin_eV": 1.11}, "ground_state": {"method": "r²SCAN", "program": "dft", "energy_above_hull_meV_per_atom": 52, "magnetic_order": "antiferromagnetic"}, "notes_on_the_results": {"notes": ["The conduction band comes within 0.02 eV of its bottom at a point near k = (0.37, 0.5, 0.49) too.", "The valence band comes within 0.02 eV of its top at a point near k = (0.37, 0.5, 0.49) too.", "Holes, whose edge lies at a point near k = (0.46, 0.5, 0.5): 1.04 mₑ along b, 22.6 along a and 120 along c, with a harmonic mean of 2.96. Their band comes within 0.02 eV of that edge at a point near k = (0.37, 0.5, 0.49), where the gap counts as direct. Their density-of-states mass, with all bands and valleys, is 8.42 mₑ. At the edge's own wavevector, the next band of its spin lies 1.30 eV lower. Among the states within 0.1 eV of the edge, that vertical distance falls to about 1.11 eV.", "The gap of these bands, 0.95 eV, is well under HSE06's, 2.69, so their edges may be other states than the real ones, or have other shapes.", "The remaining notes are on the crystal's structure and ground state.", "Without a U, the gap in r²SCAN of a compound with moments on an open d shell can be several times too narrow."], "on_the_method": {"known_error": "We have no test on magnets or on bands as narrow as its electrons', whose masses depend strongly on the functional, and whose real carriers often hop as small polarons."}}, "run_times": {"this_property": ["r²SCAN single point with band energies, 6 runs (18 atoms, 144 k-points, spin-polarised): from 21 s (bands at 2 k-points) to 2.7 min (bands at 320 k-points) on 16 vCPUs (Intel Xeon), summing to 7.8 min.", "BoltzTraP2, band interpolation and Boltzmann transport (18 atoms, 6 bands, 579 irreducible k-points): 6 s on 4 vCPUs (AMD EPYC).", "Together these used 2.1 vCPU-hours."]}}